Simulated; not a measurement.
{"formula": "CaRh2P2", "space_group": "I4/mmm", "property": "plasma frequency and Fermi velocity", "method": {"name": "r²SCAN", "program": "The DFT code and BoltzTraP2 26.3.1", "known_error": "In our tests on 28 metals, its plasma frequencies missed the measured ones by 13% in the median and were mostly too high, most of all in the magnets Fe and FeSn, at 1.7 and 2.6 times the measured."}, "notes": ["BoltzTraP2 interpolated the bands from 625 irreducible k-points. The sums over the Fermi surface are at 300 K, without spin–orbit coupling. The plasma frequency is Drude's, unscreened. All electrons are taken to have one mean free path λ, which isn't calculated. Correlations that make electrons heavier are left out.", "The remaining notes are on the crystal's structure and ground state.", "A real form can lie above another if it is made at high pressure or temperature. DFT can also misrank two forms, as r²SCAN puts rutile above anatase, and hcp Co above bcc."], "structure": {"cell": {"a": 4.009, "c": 9.684}, "sites": [["Ca", "2a", 0, 0, 0], ["Rh", "4d", 0, 0.5, 0.25], ["P", "4e", 0, 0, 0.3843]], "relaxed_in": "r²SCAN", "starting_structure": "a calculated one from the Materials Project"}, "values": {"plasma_frequency_eV": 2.99, "rms_fermi_velocity_1e5_m_per_s": 2.87, "resistivity_times_mean_free_path_1e-16_ohm_m2": 20.4, "lowest_plasma_frequency_eV": 2.42, "highest_plasma_frequency_eV": 3.89, "resistivity_times_mean_free_path_along_best_axis_1e-16_ohm_m2": 13.0, "resistivity_times_mean_free_path_along_worst_axis_1e-16_ohm_m2": 28.6}, "ground_state": {"method": "r²SCAN", "program": "dft", "energy_above_hull_meV_per_atom": 32, "magnetic_order": "none"}, "notes_on_the_results": {"notes": ["The plasma frequency is 2.42 eV in the ab plane and 3.89 along c, with a root mean square of 2.99.", "The resistivity times λ is 28.6 × 10⁻¹⁶ Ω m² in the ab plane and 13.0 along c, with a harmonic mean of 20.4.", "The remaining notes are on the crystal's structure and ground state.", "The crystal lies 32 meV per atom above another structure of this formula, one built by analogy with a form of CaIr₂P₂, in space group P3_221."]}, "run_times": {"this_property": ["r²SCAN single point with band energies, 4 runs (5 atoms, 576 k-points): from 5 s (bands at 100 k-points) to 13 s (bands at 320 k-points) on 4 vCPUs (AMD EPYC), summing to 38 s.", "r²SCAN single point with band energies (5 atoms, 576 k-points, bands at 625 k-points): 6 s on 16 vCPUs (AMD EPYC).", "BoltzTraP2, band interpolation and Boltzmann transport, 3 runs (5 atoms, 4 bands): from 5 s (100 irreducible k-points) to 7 s (625 irreducible k-points) on 4 vCPUs (AMD EPYC), summing to 18 s.", "Together these used 5.3 vCPU-minutes."]}}